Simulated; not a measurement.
{"formula": "C4H20MnN4O18V6", "space_group": "P-1", "property": "magnetocrystalline anisotropy and orbital moments", "method": {"name": "r²SCAN with spin–orbit coupling, in the projected form, by second variation", "program": "dft", "known_error": "On insulators with first-row d³ or high-spin d⁵ ions in our tests, it missed the measured anisotropy by up to 0.35 meV per magnetic atom. On eight of those in the DFT code, second variation missed by up to 0.13 meV, which was half of that crystal's measured value, and gave the wrong sign for one with a tiny anisotropy. r²SCAN has no unique form for spins that can tilt. On 60 random magnets with small cells, in the DFT code but with older PAW data and coarser k-meshes, the spin–orbit part in its multicollinear form, which we trust less, differed from the projected form's by a median of 21%, and had the other sign for 6. In the projected form, second variation came within 10% of self-consistent runs for 56 of the 58 of those that had both."}, "notes": ["These values belong to the calculated collinear order, which may well not be the real one, and another order would have others.", "The anisotropy is for 0 K, and includes the dipolar energy.", "An element's sites are numbered as they come in the structure.", "The remaining notes are on the crystal's structure and ground state.", "In our tests on oxides, the gap in r²SCAN with a U missed measured ones by 0.5 eV on average, and was about as often too wide as too narrow.", "r²SCAN+U+rVV10 can choose the wrong magnetic order, or give one to a crystal that really has none."], "caution": "Some of these results are doubtful; see the notes after them.", "structure": {"cell": {"a": 8.007, "b": 8.363, "c": 8.714, "alpha": 77.78, "beta": 63.49, "gamma": 83.6}, "sites": [["N", "2i", 0.28, 0.6671, 0.2088], ["N", "2i", 0.3181, 0.3639, 0.8226], ["H", "2i", 0.1595, 0.7164, 0.2015], ["H", "2i", 0.2346, 0.2843, 0.9362], ["H", "2i", 0.245, 0.5737, 0.3166], ["H", "2i", 0.234, 0.4128, 0.7629], ["H", "2i", 0.2878, 0.8765, 0.3016], ["H", "2i", 0.3558, 0.6175, 0.0972], ["H", "2i", 0.3598, 0.4588, 0.8557], ["H", "2i", 0.4261, 0.1758, 0.6787], ["H", "2i", 0.4492, 0.6393, 0.4174], ["H", "2i", 0.4596, 0.8664, 0.0875], ["Mn", "1a", 0, 0, 0], ["V", "2i", 0.0241, 0.7133, 0.7443], ["V", "2i", 0.1737, 0.2285, 0.5345], ["V", "2i", 0.4151, 0.7915, 0.7554], ["C", "2i", 0.3872, 0.7958, 0.2185], ["C", "2i", 0.4799, 0.276, 0.7042], ["O", "2i", 0.014, 0.2164, 0.4469], ["O", "2i", 0.0544, 0.4686, 0.1608], ["O", "2i", 0.0719, 0.1603, 0.7496], ["O", "2i", 0.0828, 0.1641, 0.1078], ["O", "2i", 0.2308, 0.4187, 0.5027], ["O", "2i", 0.2695, 0.7149, 0.683], ["O", "2i", 0.2856, 0.9163, 0.8908], ["O", "2i", 0.381, 0.1121, 0.4242], ["O", "2i", 0.4798, 0.6331, 0.8668]], "relaxed_in": "r²SCAN+U+rVV10 (U = 1.7 eV on Mn and 1 eV on V)", "starting_structure": "a measured one from the Crystallography Open Database"}, "values": {"anisotropy_constant_MJ_per_m3": 0.013, "anisotropy_energy_meV_per_magnetic_atom": 0.043, "easy_axis": "[1 −0.55 −0.79]", "hard_axis": "[0.30 1 −0.89]", "direction_is_clear_of_the_known_error": false, "spin_magnetisation_T": 0.11}, "ground_state": {"method": "r²SCAN+U+rVV10", "program": "dft", "energy_above_hull_meV_per_atom": 110, "magnetic_order": "ferromagnetic", "kind_of_order_is_decided_in_this_method": false}, "notes_on_the_results": {"notes": ["Spin–orbit coupling is added to the collinear state by second variation. In r²SCAN the spin moments within atomic spheres are Mn 4.08, V1 0.05, V2 0.04, V3 0.06 μB. This calculation leaves out the U, so its moments and gap differ from the ground state's. Without spin–orbit coupling, and on a rough k-mesh, the gap is about 1.6 eV.", "The easiest direction comes out as [1 −0.55 −0.79]. Spins along [1 0.39 0.50] cost 0.043 meV per magnetic atom more, and along [0.30 1 −0.89], the hardest, 0.110. The barrier between the first two is K = 0.0135 MJ/m³. K is less than semilocal functionals usually miss by in an insulator, so which direction is easier isn't settled.", "In meV per magnetic atom, the energy along [1 0.39 0.50] less that along [1 −0.55 −0.79] is made of +0.042 from spin–orbit coupling in second variation and +0.001 from the dipolar fields between the atoms (without a sample's shape). Half the change in each element's spin–orbit energy is N +0.000, H +0.000, Mn +0.018, V +0.029, C +0.000, O −0.004. That splits what two elements cause together equally between them, and would add up to the first part if second order were exact.", "Orbital moments projected on orthogonalised (Löwdin) atomic orbitals are all under 0.002 μB.", "The anisotropy field 2|K|/M would be 0.296 T and the hardness 1.14, but no field, magnetic hardness or energy product is given as a value, since K's sign isn't settled.", "The dipolar part is summed over the spin density of the run without spin–orbit coupling. It leaves out each atom's field on itself, taking an atom to be all the points that lie nearest to it. With touching spheres as the atoms, it would be +0.003 meV per magnetic atom, in place of +0.001.", "In its projected form, r²SCAN sees the spin density only along the direction that is being tested, so a tilt of the spins away from that direction has no exchange field.", "The finest k-mesh has 216 points, with a smearing of 0.05 eV. The directions are compared by their free energies at that smearing. The PAW data and the cutoff, of 594 eV, are the defaults of the DFT code.", "The remaining notes are on the crystal's structure and ground state.", "The magnetic order is undecided, since the lowest states are too close to rank with confidence. The spins lie 8.0 Å or more apart and hardly couple, so they would be paramagnetic at all but the lowest temperatures."]}, "run_times": {"this_property": ["r²SCAN single point (53 atoms, 3×3×3 k-mesh, spin-polarised): 80 s on 8 vCPUs (Intel Xeon).", "NumPy and SciPy, dipolar sum over the spin density: 79 s on 8 vCPUs (Intel Xeon).", "r²SCAN single point with force-theorem magnetic anisotropy, continued from the converged state (53 atoms, 3×3×3 k-mesh, 6×6×6 k-mesh for the non-self-consistent bands, spin-polarised): 15 min on 8 vCPUs (Intel Xeon).", "Together these used 2.3 vCPU-hours."]}}